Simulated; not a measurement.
{"formula": "AgIrO3", "space_group": "P-1", "property": "Mössbauer parameters", "of": {"nucleus": "193Ir"}, "method": {"name": "r²SCAN", "program": "dft", "known_error": "These runs use the DFT code's usual PAW data, as the ground state did."}, "notes": ["The hyperfine field rests on the calculated magnetic order, leaves out its orbital and dipolar parts, which can be as large, and isn't given as a value. It has hardly been tested at this nucleus, and may be several times off.", "Spin–orbit coupling is left out, which can move the gradients at and beside Ir. In our tests it moved some heavy elements' by next to nothing, and Bi's in Bi₂Se₃ by over half.", "The gradients are those of the magnetic state, whose order, uneven filling of the orbitals or slight distortion can give a site a gradient or an asymmetry that the structure's symmetry forbids.", "The gradient at Ir depends on how its open d shell is filled, which spin–orbit coupling, left out here, can change. In our tests on four salts of Fe with nearly degenerate d orbitals, the splittings were mostly 1.6 to 3 times too large.", "The remaining notes are on the crystal's structure and ground state.", "Without a U, r²SCAN can turn an insulating oxide or halide with moments into a metal.", "The magnetic orders were compared without spin–orbit coupling, which is strong on Ir, and can change which is lowest.", "r²SCAN can give a metal moments that are too large, or that the real one lacks, and can choose the wrong order."], "structure": {"cell": {"a": 5.251, "b": 5.307, "c": 6.027, "alpha": 100.2, "beta": 105.23, "gamma": 119.14}, "sites": [["Ag", "2i", 0.2271, 0.1896, 0.3983], ["Ir", "2i", 0.3321, 0.6701, 0.9979], ["O", "2i", 0.1004, 0.458, 0.1876], ["O", "2i", 0.2759, 0.288, 0.8011], ["O", "2i", 0.4846, 0.0902, 0.1971]], "relaxed_in": "r²SCAN", "starting_structure": "a calculated one from the Open Quantum Materials Database"}, "values": {"sites": {"Ir": {"isomer_shift_mm_per_s": -0.36, "quadrupole_splitting_mm_per_s": -0.81, "Vzz_1e21_V_per_m2": -5.23, "asymmetry": 0.08, "Vzz_axis": "at 79° to its shortest bond (to O)", "contact_hyperfine_field_T": null}}}, "ground_state": {"method": "r²SCAN", "program": "dft", "energy_above_hull_meV_per_atom": 57, "magnetic_order": "antiferromagnetic"}, "notes_on_the_results": {"notes": ["The parameters are for atoms at rest. Velocities are for the γ ray of 73 keV. The splitting has the sign of eQVzz, for the ground level's tabulated quadrupole moment Q of +751 mb (Stone, IAEA, INDC(NDS)-0833, 2021).", "At Ir the calculation gives a contact hyperfine field of size 31.1 T.", "By Löwdin's projections in the DFT code, Ir's d orbitals hold 6.85 electrons, and dxy + dx²−y² − (dxz + dyz)/2 − dz² is 0.00, with z along the axis of Vzz. These counts move charge from anions to cations, so they compare only between sites with like neighbours, and to about 0.03 electron. A positive imbalance makes Vzz more positive, but uneven p orbitals, which aren't counted, often outweigh it.", "The isomer shift is against Ir metal, from the density at the nucleus by a straight line that is fitted to the measured shifts of 7 sites. So few sites make the known error itself unsure, and five of them are complex ions, which we calculated in salts of our own choice.", "The remaining notes are on the crystal's structure and ground state.", "The crystal's relaxation began in space group R-3 with 10 atoms in the primitive cell, and didn't keep that symmetry."]}, "run_times": {"this_property": ["r²SCAN single point with electric field gradients (20 atoms, 720 k-points, spin-polarised): 1.8 min on 16 vCPUs (Intel Xeon).", "r²SCAN single point with electric field gradients on a coarser k-mesh as a check (20 atoms, 384 k-points, spin-polarised): 2.3 min on 16 vCPUs (Intel Xeon).", "r²SCAN single point (20 atoms, 400 k-points, spin-polarised): 2.5 min on 16 vCPUs (AMD EPYC).", "Together these used 1.8 vCPU-hours."]}}